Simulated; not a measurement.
{"formula": "SrZnSn(PO4)2", "space_group": "P-1", "property": "effective masses", "method": {"name": "r²SCAN without spin–orbit coupling or phonons, as the bare bands' conductivity masses, averaged over each edge's carriers at 300 K", "program": "The DFT code and BoltzTraP2 26.3.1", "known_error": "We have no test on bands as narrow as its holes', whose masses depend strongly on the functional, and whose real carriers often hop as small polarons, while in our tests the electrons' masses of 12 semiconductors were 8% off HSE06's."}, "notes": ["A carrier's mass is the harmonic mean over directions.", "The distance to the next band is the least at one k-point, among the states within 0.1 eV of the edge.", "Values are capped at 50 mₑ. A heavier mass is only rough, and the interpolation's noise can make it far too light.", "Coordinates of k are in the reciprocal axes of the conventional cell.", "The remaining notes are on the crystal's structure and ground state.", "The gap in r²SCAN is typically 20 to 30% too narrow, by our tests."], "caution": "The crystal's structure or ground state is in some doubt; see the notes after the results.", "structure": {"cell": {"a": 5.344, "b": 8.291, "c": 10.247, "alpha": 119.62, "beta": 107.89, "gamma": 86.65}, "sites": [["Sr", "2i", 0.1144, 0.2467, 0.5088], ["Zn", "2i", 0.3986, 0.1935, 0.8894], ["Sn", "2i", -0.0085, 0.7239, 0.8855], ["P", "2i", 0.1808, 0.7267, 0.245], ["P", "2i", 0.451, 0.7588, 0.7365], ["O", "2i", 0.0514, 0.2962, 0.9014], ["O", "2i", 0.1332, 0.5615, 0.2698], ["O", "2i", 0.1703, 0.902, 0.3937], ["O", "2i", 0.3065, 0.2492, 0.317], ["O", "2i", 0.3044, 0.9285, 0.7501], ["O", "2i", 0.244, 0.5912, 0.633], ["O", "2i", 0.4473, 0.7145, 0.2126], ["O", "2i", 0.5942, 0.7774, 0.9041]], "relaxed_in": "r²SCAN", "starting_structure": "a calculated one from the Materials Project"}, "values": {"electron_mass_mₑ": 2.4, "electron_masses_by_direction_mₑ": {"at 5° from a": 0.88, "at 12° from the normal to the ac plane": 11, "at 19° from c": 29}, "electron_density_of_states_mass_mₑ": 5.6, "effective_density_of_conduction_states_at_300_K_per_cm3": 3.3e+20, "conduction_bottom_at": "zone-boundary point k = (0.5, 0.5, −0.5)", "distance_to_the_next_conduction_band_eV": 0.4, "hole_mass_mₑ": 3.7, "hole_masses_by_direction_mₑ": {"along a": 1.3, "at 7° from b": 44, "at 6° from the normal to the ab plane": "over 50"}, "hole_density_of_states_mass_mₑ": 7.2, "effective_density_of_valence_states_at_300_K_per_cm3": 4.8e+20, "valence_top_at": "zone-boundary point k = (0.5, 0.5, −0.5)", "distance_to_the_next_valence_band_eV": 0.24}, "ground_state": {"method": "r²SCAN", "program": "dft", "energy_above_hull_meV_per_atom": 38, "magnetic_order": "none"}, "notes_on_the_results": {"notes": ["Holes, whose edge lies at the zone-boundary point k = (0.5, 0.5, −0.5): 1.28 mₑ along a, 43.6 at 7° from b and 190 at 6° from the normal to the ab plane, with a harmonic mean of 3.72. Their density-of-states mass, with all bands and valleys, is 7.17 mₑ. At the edge's own wavevector, the next band lies 0.34 eV lower. Among the states within 0.1 eV of the edge, that vertical distance falls to about 0.24 eV.", "The remaining notes are on the crystal's structure and ground state.", "The crystal's relaxation moved far from the starting structure."]}, "run_times": {"this_property": ["r²SCAN single point with band energies, 6 runs (26 atoms, 36 k-points): from 9 s (bands at 82 k-points) to 25 s (bands at 320 k-points) on 16 vCPUs (AMD EPYC), summing to 1.7 min.", "BoltzTraP2, band interpolation and Boltzmann transport (26 atoms, 4 bands, 606 irreducible k-points): 6 s on 4 vCPUs (Intel Xeon).", "Together these used 28 vCPU-minutes."]}}